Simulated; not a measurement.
{"formula": "CrPO4", "space_group": "Cmcm", "property": "electronic permittivity and Born charges", "method": {"name": "HSE06 perturbation theory, with the ions held, on the structure from r²SCAN+U (U = 1 eV on Cr), in its magnetic order and averaged over that order's domains", "program": "dft", "known_error": "In our tests of HSE06 on 15 magnetic insulators, beside four in which it gave no value or didn't finish, the electronic permittivity was typically 6% from the measured one, and no crystal's mean error was much over 10%, except in two compounds of Eu, whose values were 20 and 51% too high."}, "notes": ["The indices and the reflectance, at normal incidence, hold well below the gap and above the vibrations, and the polarisability is by Clausius and Mossotti's relation. A single permittivity is a mean over directions, and the single index and the reflectance follow from the mean electronic permittivity. The principal indices are listed lowest first, and the birefringence is their spread.", "Tensors have x along a and y in the plane of a and b, and a Born tensor is that of the atom at its site's listed position, with a row for each direction of the field. An element's sites are numbered in the structure's order.", "The structure's stability wasn't tested in HSE06.", "The remaining notes are on the crystal's structure and ground state.", "In our tests on oxides, the gap in r²SCAN with a U missed measured ones by 0.5 eV on average, and was about as often too wide as too narrow.", "r²SCAN+U can choose the wrong magnetic order, or give one to a crystal that really has none."], "values": {"electronic_permittivity": 3.5, "refractive_index": 1.87, "principal_refractive_indices": [1.838, 1.886, 1.891], "birefringence": 0.053, "reflectance_below_the_gap": 0.092, "electronic_polarisability_Å3_per_formula_unit": 6.74, "electronic_permittivity_tensor": [[3.38, 0, 0], [0, 3.58, 0], [0, 0, 3.56]], "born_charges_e": [{"site": "Cr", "mean": 3.4, "tensor": [[2.83, 0, 0], [0, 3.68, -0.42], [0, 0.47, 3.69]]}, {"site": "P", "mean": 4.17, "tensor": [[4.71, 0, 0], [0, 4.31, 0], [0, 0, 3.49]]}, {"site": "O1", "mean": -1.79, "tensor": [[-1.1, 0, 0], [0, -2.54, -0.85], [0, -0.87, -1.75]]}, {"site": "O2", "mean": -1.99, "tensor": [[-2.67, -0.89, 0], [-0.95, -1.45, 0], [0, 0, -1.85]]}]}, "structure": {"cell": {"a": 5.174, "b": 7.778, "c": 6.166}, "sites": [["Cr", "4a", 0, 0, 0], ["P", "4c", 0, 0.3498, 0.25], ["O", "8f", 0, 0.2462, 0.0437], ["O", "8g", 0.2462, 0.4699, 0.25]], "relaxed_in": "r²SCAN+U (U = 1 eV on Cr)", "starting_structure": "a calculated one from the Materials Project"}, "ground_state": {"method": "r²SCAN+U", "program": "dft", "energy_above_hull_meV_per_atom": 0, "magnetic_order": "antiferromagnetic"}, "run_times": {"this_property": ["HSE06 single point (24 atoms, 16 k-points, spin-polarised): 2.2 min on 16 vCPUs (AMD EPYC).", "HSE06 DFPT permittivity and Born charges with their ground state (24 atoms, 16 k-points, spin-polarised): 12 min on 16 vCPUs (AMD EPYC).", "Together these used 3.9 vCPU-hours."]}}